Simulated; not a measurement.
{"formula": "RbTmZnBr6", "space_group": "P312", "property": "relaxed structure and formation energy", "method": {"name": "r²SCAN+rVV10", "program": "our DFT code"}, "notes": ["A learned potential took the relaxation's first steps, and DFT finished it. No distortion of lower symmetry was looked for, except any that an order of spins or orbitals brings, so the crystal may be unstable against one.", "The hull is built from a list of measured and predicted phases of these elements, in the same method. Most of those were relaxed by a learned potential and then loosely by DFT, which in a few left the potential's cell as it was.", "Our list of phases has no other structure of this formula, so none was compared.", "Tm is calculated as trivalent, with its 4f electrons held in the core, so their moment and levels are left out. Its PAW file is pslibrary's, regenerated with an added f projector that was set by agreement with VASP.", "Holding 4f in the core leaves false steps in formation energy from one lanthanide to the next. The energy above the hull mostly cancels these steps. A frozen 4f shell overstates the lanthanides' contraction. In our r²SCAN tests against measured cells, insulators' volumes were typically 2% too large with Pr or Nd and 1 to 2% too small with Dy to Tm, against 0.5% too large with Y, La or Lu. Tm's empty 4f level may really lie below the conduction band, and narrow the gap.", "The gap in r²SCAN+rVV10 is usually too narrow, unless a real 4f level lies inside it."], "values": {"formation_energy_eV_per_atom": -1.699, "energy_above_hull_meV_per_atom": 47, "band_gap_eV": 3.94, "gap_is_direct": false, "least_direct_gap_eV": 3.96, "density_g_per_cm3": 4.28, "volume_Å3_per_atom": 34.48, "magnetic_order_without_4f_moments": "none", "dimensions_of_bonding": 3, "is_polar": false, "nearest_neighbours_Å": {"Zn–Br": 2.63, "Tm–Br": 2.75, "Rb–Br": 3.37}, "neighbours": {"Rb": "6 Br at 3.37 Å [RbBr₆ octahedron, angles 82 to 100°]", "Tm": "6 Br at 2.75 Å [TmBr₆ octahedron, angles 81 to 97°]", "Zn": "6 Br at 2.63 Å [ZnBr₆ octahedron, angles 86 to 97°]", "Br": "1 Zn at 2.63 Å, 1 Tm at 2.75 Å and 1 Rb at 3.37 Å"}, "shortest_distances_of_other_pairs_Å": {"Tm–Zn": 4.0}, "lowest_mixture_of_other_formulas": [{"formula": "TmBr3", "space_group": "C2/m", "share_of_atoms": 0.444, "formation_energy_eV_per_atom": -2.126, "structure_is_by_analogy": true}, {"formula": "Rb2ZnBr4", "space_group": "P2_1/m", "share_of_atoms": 0.389, "formation_energy_eV_per_atom": -1.627, "structure_is_by_analogy": true}, {"formula": "ZnBr2", "space_group": "I4_1/acd", "share_of_atoms": 0.167, "formation_energy_eV_per_atom": -1.011, "structure_is_from": "the Materials Project"}], "energy_above_that_mixture_meV_per_atom": 47}, "structure": {"cell": {"a": 6.927, "c": 7.468}, "sites": [["Rb", "1a", 0, 0, 0], ["Tm", "1d", "1/3", "2/3", 0.5], ["Zn", "1f", "2/3", "1/3", 0.5], ["Br", "6l", 0.376, 0.0136, 0.7071]], "relaxed_in": "r²SCAN+rVV10", "before_relaxation": {"source": "a calculated one from the Alexandria database", "space_group": "P312", "cell": {"a": 7.061, "c": 7.745}, "sites": [["Rb", "1a", 0, 0, 0], ["Tm", "1d", "1/3", "2/3", 0.5], ["Zn", "1f", "2/3", "1/3", 0.5], ["Br", "6l", 0.3794, 0.0118, 0.7024]]}}, "notes_on_the_results": {"notes": ["Through its 6 Br, Tm shares edges with 3 Zn. Through its 6 Br, Zn shares edges with 3 Tm. That count leaves out Rb.", "The formation energy is relative to bcc Rb, hcp Tm (taken without spin, though weak 5d moments would lower that metal by about 25 meV per atom in r²SCAN with 4f frozen), hcp Zn and solid Br₂.", "No moments survive from a start with parallel spins.", "The band gap is indirect, from a point near k = (0, 0, 0.33) to Γ. At their nearest, the two edges' k-points lie 0.28 Å⁻¹ apart. The least direct gap lies at Γ. Here k is in the reciprocal axes of the conventional cell."], "on_the_method": {"known_error": "On compounds with a large volume per atom in our tests, it missed measured formation enthalpies by 0.06 eV per atom and volumes by 1.7% on average. Its competing phases and elements may have used any of our builds. Put on one zero, their energies agreed within 0.13 meV per atom in nine of ten, but about one magnetic run in fifty ended in another state."}}, "run_times": {"relaxation_and_ground_state": ["The learned potential PET-OMat, first guess at the structure, which DFT may not use (9 atoms): 13 s on 4 vCPUs (Intel Xeon).", "Our DFT code, r²SCAN+rVV10 single point, 2 runs (9 atoms): 18 s (48 k-points, spin-polarised) and 18 s (150 k-points) on 4 vCPUs (Intel Xeon).", "Our DFT code, r²SCAN+rVV10 relaxation (9 atoms, 48 k-points, 8 steps): 28 s on 4 vCPUs (Intel Xeon).", "Our DFT code, r²SCAN+rVV10 single point with band energies, 2 runs (9 atoms, 48 k-points): 13 s (bands at 10 k-points) and 20 s (bands at 33 k-points) on 4 vCPUs (Intel Xeon).", "Together these used 7.3 vCPU-minutes."]}}